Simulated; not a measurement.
{"formula": "Fe2P5O16", "space_group": "P2/c", "property": "magnetic moments under pressure", "method": {"name": "r²SCAN+U (U = 2.5 eV on Fe), from cells of slightly less and more volume with the shape and atoms relaxed, at 0 K", "program": "dft", "known_error": "In our tests of r²SCAN on three strongly magnetic metals, the net moment's fall with pressure was within 12% of the measured one in two of them, but three times too small in YFe₂, and in 29 crystals whose d ln m/d ln V was 1 or more, another meta-GGA found no magnetic order in half, and typically differed by a factor of two in the rest."}, "notes": ["The remaining notes are on the crystal's structure and ground state.", "r²SCAN+U can choose the wrong magnetic order, or give one to a crystal that really has none."], "caution": "The crystal's structure or ground state is in some doubt; see the notes after the results.", "values": {"log_moment_slope_with_log_volume": 0.42, "hydrostatic_bulk_modulus_GPa": 35.6}, "structure": {"cell": {"a": 5.028, "b": 6.733, "c": 18.758, "beta": 90.38}, "sites": [["Fe", "4g", 0.2495, 0.1827, 0.4068], ["P", "2e", 0, 0.261, 0.25], ["P", "4g", 0.2408, 0.1278, 0.578], ["P", "4g", 0.261, 0.4623, 0.1312], ["O", "4g", 0.0428, 0.0534, 0.9305], ["O", "4g", 0.0654, 0.3626, 0.0829], ["O", "4g", 0.1473, 0.1431, 0.3048], ["O", "4g", 0.2019, 0.4092, 0.2127], ["O", "4g", 0.2179, 0.3065, 0.6347], ["O", "4g", 0.3437, 0.2152, 0.509], ["O", "4g", 0.425, 0.0212, 0.1122], ["O", "4g", 0.4499, 0.4251, 0.3821]], "relaxed_in": "r²SCAN+U (U = 2.5 eV on Fe)", "starting_structure": "a calculated one from the Materials Project"}, "ground_state": {"method": "r²SCAN+U", "program": "dft", "energy_above_hull_meV_per_atom": 43, "magnetic_order": "ferromagnetic", "kind_of_order_is_decided_in_this_method": false}, "notes_on_the_results": {"notes": ["With 2% less and more volume (steps of 0.02 in ln V), and the shape and atoms relaxed, in the same magnetic order, the pressure changes by +0.74 and −0.68 GPa, which is a bulk modulus of 35.6 GPa. Each 1% of volume changes a by 0.38%, b by 0.31% and c by 0.31%, and the angles too.", "The integral of the spin density's size, which is 0.43 μB per atom, changes by −0.83% when squeezed and by +0.87% when stretched, so d ln m/d ln V is 0.42. The net moment doesn't change.", "The remaining notes are on the crystal's structure and ground state.", "The magnetic order is undecided, since the lowest states are too close to rank with confidence.", "The ground state's Fermi level lies about 0.2 eV below a gap of about 2.6 eV, with 2 holes between them for every 46 atoms. A functional without exact exchange, or a high symmetry, can spread out a carrier that the real crystal traps.", "The crystal comes out as a metal with its U, which suits insulators: a U favours moments, and an order of charges or orbitals that would open a gap can be missed."]}, "run_times": {"this_property": ["r²SCAN+U relaxation in a fixed cell, 7 runs (46 atoms, 140 k-points, spin-polarised): from 1.9 min (3 steps) to 7.5 min (7 steps) on 16 vCPUs, summing to 22 min."]}}